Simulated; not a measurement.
{"material": "amorphous Hf₀.₉Nd₀.₁O₁.₉₅ on 4H-SiC", "family": "amorphous insulators on GaN and silicon carbide", "design": {"channel": "4H-SiC", "host": "Hf", "guest": "Nd", "share": 0.1, "nitrogen": 0}, "what": "one periodic stack of amorphous Hf₀.₉Nd₀.₁O₁.₉₅ and 4H-SiC(0001), with two interfaces", "formula": "Hf32Nd4C120H24O82Si120", "method": "Quenched from the melt with the learned potential PET-MAD, and partly relaxed in r²SCAN (our DFT code) with the channel's inner planes held. The barriers use this stack's line-up, HSE06 edges for the channel, and dielectric-dependent PBE0 edges for the vibrating glass. The channel is two mirrored halves, whose backs are capped with hydrogen and face each other across a gap.", "check_against_measurements": {"summary": "Barriers for holes were compared with 18 photoemission values from three groups, mostly of simple oxides on GaN. A change of insulator within one group's values was 0.63 eV off, against 1.03 eV for predicting no change, but among the metal oxides alone it was hardly better than predicting no change. Barriers for electrons failed the same check (1.6 eV off, no better than no change), and oxynitrides, the interface's own dipole and the other properties are unchecked.", "properties": {"barrier for holes": {"bar": "missed, with an error in a change of 0.63 eV, where 0.5 was allowed and predicting no change gives 1.03", "least_change_taken_as_resolved": "0.65 eV"}}, "failed": {"barrier for electrons": "an error in a change of 1.63 eV, against a bar of 0.50 and 1.60 for predicting no change"}}, "known_limit": "Against 12 measured cases on GaN and SiC, ten of this method's conduction edges were within about 0.8 eV, as often high as low. MgO's was about 3 eV too low, and that of an oxide of Al and Ti 1.5 eV too high. So a change in the barrier for electrons between insulators was no better than predicting none. Where our DFT code holds a lanthanide's 4f shell in the core, it uses pslibrary's PAW files with an added f projector. That projector was set by agreement with VASP, so a repeat in VASP isn't wholly independent.", "caveats": ["The learned potential treated Nd as La. DFT has Nd with its 4f shell in the core, so the edges leave out any 4f levels.", "By our own rule, a cell is partly crystallised if its cations' strongest Bragg peak is over half a perfect crystal's. Glassy ones have 0.15 to 0.4 of it, and some lie between.", "The hybrid's gaps of these glasses can miss those of real films by about 2 eV either way. Silica's is 9.9 eV against a measured 8.9 (Afanas'ev and Stesmans, 2000), and MgO's barriers on GaN are 2.3 eV for holes and 0.1 for electrons, against a measured 1.2 and 2.8 (Supardan and colleagues, 2019)."], "against_photoemission": "This very pair wasn't compared. In the check's HfO₂ on 4H-SiC, the insulator's conduction edge over the channel's valence edge is 0.23 eV above one group's measured value, and the barrier for holes is 0.57 eV above one group's measured value. This design may miss by another amount.", "quench_ps": 13.8, "partly_crystallised": false, "strongest_bragg_peak_of_the_cations": 0.293, "barriers_ev": {"electrons": 0.794, "holes": 2.193}, "r2scan_gap_at_one_k_point_ev": 3.015, "largest_force_left_ev_angstrom": 0.093, "structure_from_learned_potential": {"lattice_angstrom": [[9.228, 5.328, 0.0], [-9.228, 5.328, 0.0], [0.0, 0.0, 46.86]], "sites_fractional": [["Si", 0.0053, 0.5063, 0.5859], ["Si", 0.167, 0.8385, 0.5834], ["Si", 0.9999, 0.0015, 0.5857], ["Si", 0.1661, 0.3319, 0.5847], ["Si", 0.3323, 0.6689, 0.5826], ["Si", 0.3339, 0.1654, 0.5856], ["Si", 0.4992, 0.501, 0.5839], ["Si", 0.6667, 0.8353, 0.5855], ["Si", 0.501, 0.0007, 0.5849], ["Si", 0.667, 0.3359, 0.587], ["Si", 0.8291, 0.6642, 0.5865], ["Si", 0.8315, 0.1681, 0.585], ["C", 0.1666, 0.67, 0.5706], ["C", 0.3358, 0.0021, 0.5709], ["C", 0.1677, 0.1667, 0.5718], ["C", 0.3318, 0.5001, 0.5711], ["C", 0.5007, 0.8348, 0.5713], ["C", 0.5008, 0.3342, 0.5722], ["C", 0.6659, 0.6682, 0.5717], ["C", 0.8335, 0.0018, 0.5718], ["C", 0.6657, 0.1695, 0.572], ["C", 0.8346, 0.5002, 0.5728], ["C", 0.9961, 0.8328, 0.5723], ["C", 0.0005, 0.3357, 0.5724], ["Si", 0.1661, 0.667, 0.5307], ["Si", 0.3341, 0.0006, 0.531], ["Si", 0.1668, 0.1665, 0.5314], ["Si", 0.333, 0.4996, 0.5308], ["Si", 0.5004, 0.8339, 0.531], ["Si", 0.5004, 0.3332, 0.5315], ["Si", 0.6669, 0.6672, 0.5313], ["Si", 0.8334, 0.0002, 0.5314], ["Si", 0.6663, 0.1675, 0.5315], ["Si", 0.8334, 0.4998, 0.5319], ["Si", 0.9986, 0.833, 0.5315], ["Si", 0.9998, 0.3337, 0.5315], ["C", 0.1667, 0.5, 0.5178], ["C", 0.3333, 0.8333, 0.5178], ["C", 0.1667, 1.0, 0.5178], ["C", 0.3333, 0.3333, 0.5178], ["C", 0.5, 0.6667, 0.5178], ["C", 0.5, 0.1667, 0.5178], ["C", 0.6667, 0.5, 0.5178], ["C", 0.8333, 0.8333, 0.5178], ["C", 0.6667, 1.0, 0.5178], ["C", 0.8333, 0.3333, 0.5178], ["C", 0.0, 0.6667, 0.5178], ["C", 0.0, 0.1667, 0.5178], ["Si", 0.1667, 0.5, 0.4774], ["Si", 0.3333, 0.8333, 0.4774], ["Si", 0.1667, 1.0, 0.4774], ["Si", 0.3333, 0.3333, 0.4774], ["Si", 0.5, 0.6667, 0.4774], ["Si", 0.5, 0.1667, 0.4774], ["Si", 0.6667, 0.5, 0.4774], ["Si", 0.8333, 0.8333, 0.4774], ["Si", 0.6667, 1.0, 0.4774], ["Si", 0.8333, 0.3333, 0.4774], ["Si", 0.0, 0.6667, 0.4774], ["Si", 0.0, 0.1667, 0.4774], ["C", 0.1667, 0.6667, 0.4639], ["C", 0.3333, 0.0, 0.4639], ["C", 0.1667, 0.1667, 0.4639], ["C", 0.3333, 0.5, 0.4639], ["C", 0.5, 0.8333, 0.4639], ["C", 0.5, 0.3333, 0.4639], ["C", 0.6667, 0.6667, 0.4639], ["C", 0.8333, 0.0, 0.4639], ["C", 0.6667, 0.1667, 0.4639], ["C", 0.8333, 0.5, 0.4639], ["C", 0.0, 0.8333, 0.4639], ["C", 0.0, 0.3333, 0.4639], ["Si", 0.1667, 0.6667, 0.4236], ["Si", 0.3333, 0.0, 0.4236], ["Si", 0.1667, 0.1667, 0.4236], ["Si", 0.3333, 0.5, 0.4236], ["Si", 0.5, 0.8333, 0.4236], ["Si", 0.5, 0.3333, 0.4236], ["Si", 0.6667, 0.6667, 0.4236], ["Si", 0.8333, 0.0, 0.4236], ["Si", 0.6667, 0.1667, 0.4236], ["Si", 0.8333, 0.5, 0.4236], ["Si", 0.0, 0.8333, 0.4236], ["Si", 0.0, 0.3333, 0.4236], ["C", 1.0, 0.5, 0.4103], ["C", 0.1667, 0.8333, 0.4103], ["C", 0.0, 0.0, 0.4103], ["C", 0.1667, 0.3333, 0.4103], ["C", 0.3333, 0.6667, 0.4103], ["C", 0.3333, 0.1667, 0.4103], ["C", 0.5, 0.5, 0.4103], ["C", 0.6667, 0.8333, 0.4103], ["C", 0.5, 1.0, 0.4103], ["C", 0.6667, 0.3333, 0.4103], ["C", 0.8333, 0.6667, 0.4103], ["C", 0.8333, 0.1667, 0.4103], ["Si", 1.0, 0.5, 0.3699], ["Si", 0.1667, 0.8333, 0.3699], ["Si", 0.0, 0.0, 0.3699], ["Si", 0.1667, 0.3333, 0.3699], ["Si", 0.3333, 0.6667, 0.3699], ["Si", 0.3333, 0.1667, 0.3699], ["Si", 0.5, 0.5, 0.3699], ["Si", 0.6667, 0.8333, 0.3699], ["Si", 0.5, 1.0, 0.3699], ["Si", 0.6667, 0.3333, 0.3699], ["Si", 0.8333, 0.6667, 0.3699], ["Si", 0.8333, 0.1667, 0.3699], ["C", 0.1667, 0.6667, 0.3564], ["C", 0.3333, 0.0, 0.3564], ["C", 0.1667, 0.1667, 0.3564], ["C", 0.3333, 0.5, 0.3564], ["C", 0.5, 0.8333, 0.3564], ["C", 0.5, 0.3333, 0.3564], ["C", 0.6667, 0.6667, 0.3564], ["C", 0.8333, 0.0, 0.3564], ["C", 0.6667, 0.1667, 0.3564], ["C", 0.8333, 0.5, 0.3564], ["C", 0.0, 0.8333, 0.3564], ["C", 0.0, 0.3333, 0.3564], ["H", 0.1667, 0.6667, 0.3336], ["H", 0.3333, 0.0, 0.3336], ["H", 0.1667, 0.1667, 0.3336], ["H", 0.3333, 0.5, 0.3336], ["H", 0.5, 0.8333, 0.3336], ["H", 0.5, 0.3333, 0.3336], ["H", 0.6667, 0.6667, 0.3336], ["H", 0.8333, 0.0, 0.3336], ["H", 0.6667, 0.1667, 0.3336], ["H", 0.8333, 0.5, 0.3336], ["H", 0.0, 0.8333, 0.3336], ["H", 0.0, 0.3333, 0.3336], ["Si", 1.0, 0.4996, 0.0001], ["Si", 0.1668, 0.83, 0.0001], ["Si", 0.9987, 0.9986, 1.0], ["Si", 0.1671, 0.3305, 0.0011], ["Si", 0.3336, 0.6654, 0.0003], ["Si", 0.3334, 0.1651, 0.0], ["Si", 0.495, 0.4958, 0.9986], ["Si", 0.6678, 0.8309, 0.9992], ["Si", 0.5013, 0.9997, 0.0], ["Si", 0.6662, 0.3323, 0.0001], ["Si", 0.8319, 0.6633, 0.9985], ["Si", 0.8346, 0.1674, 0.0003], ["C", 0.1668, 0.6658, 0.0136], ["C", 0.3329, 0.9981, 0.0131], ["C", 0.1661, 0.1628, 0.0136], ["C", 0.3323, 0.4987, 0.0135], ["C", 0.5019, 0.8331, 0.013], ["C", 0.4984, 0.3317, 0.0131], ["C", 0.6651, 0.6625, 0.0122], ["C", 0.8334, 0.9988, 0.0132], ["C", 0.667, 0.1658, 0.0133], ["C", 0.8328, 0.4994, 0.0131], ["C", 0.9991, 0.8313, 0.0123], ["C", 0.0011, 0.3336, 0.0135], ["Si", 0.1667, 0.6666, 0.0538], ["Si", 0.3332, 0.9997, 0.0537], ["Si", 0.1665, 0.1657, 0.0539], ["Si", 0.3333, 0.4999, 0.0537], ["Si", 0.5006, 0.8335, 0.0535], ["Si", 0.4996, 0.3333, 0.0535], ["Si", 0.6663, 0.6655, 0.0531], ["Si", 0.8333, 0.9997, 0.0536], ["Si", 0.6667, 0.1664, 0.0537], ["Si", 0.833, 0.5002, 0.0535], ["Si", 0.9996, 0.8329, 0.0534], ["Si", 0.0002, 0.3337, 0.0538], ["C", 0.1667, 0.5, 0.067], ["C", 0.3333, 0.8333, 0.067], ["C", 0.1667, 1.0, 0.067], ["C", 0.3333, 0.3333, 0.067], ["C", 0.5, 0.6667, 0.067], ["C", 0.5, 0.1667, 0.067], ["C", 0.6667, 0.5, 0.067], ["C", 0.8333, 0.8333, 0.067], ["C", 0.6667, 1.0, 0.067], ["C", 0.8333, 0.3333, 0.067], ["C", 0.0, 0.6667, 0.067], ["C", 0.0, 0.1667, 0.067], ["Si", 0.1667, 0.5, 0.1075], ["Si", 0.3333, 0.8333, 0.1075], ["Si", 0.1667, 1.0, 0.1075], ["Si", 0.3333, 0.3333, 0.1075], ["Si", 0.5, 0.6667, 0.1075], ["Si", 0.5, 0.1667, 0.1075], ["Si", 0.6667, 0.5, 0.1075], ["Si", 0.8333, 0.8333, 0.1075], ["Si", 0.6667, 1.0, 0.1075], ["Si", 0.8333, 0.3333, 0.1075], ["Si", 0.0, 0.6667, 0.1075], ["Si", 0.0, 0.1667, 0.1075], ["C", 0.1667, 0.6667, 0.1209], ["C", 0.3333, 0.0, 0.1209], ["C", 0.1667, 0.1667, 0.1209], ["C", 0.3333, 0.5, 0.1209], ["C", 0.5, 0.8333, 0.1209], ["C", 0.5, 0.3333, 0.1209], ["C", 0.6667, 0.6667, 0.1209], ["C", 0.8333, 0.0, 0.1209], ["C", 0.6667, 0.1667, 0.1209], ["C", 0.8333, 0.5, 0.1209], ["C", 0.0, 0.8333, 0.1209], ["C", 0.0, 0.3333, 0.1209], ["Si", 0.1667, 0.6667, 0.1612], ["Si", 0.3333, 0.0, 0.1612], ["Si", 0.1667, 0.1667, 0.1612], ["Si", 0.3333, 0.5, 0.1612], ["Si", 0.5, 0.8333, 0.1612], ["Si", 0.5, 0.3333, 0.1612], ["Si", 0.6667, 0.6667, 0.1612], ["Si", 0.8333, 0.0, 0.1612], ["Si", 0.6667, 0.1667, 0.1612], ["Si", 0.8333, 0.5, 0.1612], ["Si", 0.0, 0.8333, 0.1612], ["Si", 0.0, 0.3333, 0.1612], ["C", 1.0, 0.5, 0.1745], ["C", 0.1667, 0.8333, 0.1745], ["C", 0.0, 0.0, 0.1745], ["C", 0.1667, 0.3333, 0.1745], ["C", 0.3333, 0.6667, 0.1745], ["C", 0.3333, 0.1667, 0.1745], ["C", 0.5, 0.5, 0.1745], ["C", 0.6667, 0.8333, 0.1745], ["C", 0.5, 1.0, 0.1745], ["C", 0.6667, 0.3333, 0.1745], ["C", 0.8333, 0.6667, 0.1745], ["C", 0.8333, 0.1667, 0.1745], ["Si", 1.0, 0.5, 0.2149], ["Si", 0.1667, 0.8333, 0.2149], ["Si", 0.0, 0.0, 0.2149], ["Si", 0.1667, 0.3333, 0.2149], ["Si", 0.3333, 0.6667, 0.2149], ["Si", 0.3333, 0.1667, 0.2149], ["Si", 0.5, 0.5, 0.2149], ["Si", 0.6667, 0.8333, 0.2149], ["Si", 0.5, 1.0, 0.2149], ["Si", 0.6667, 0.3333, 0.2149], ["Si", 0.8333, 0.6667, 0.2149], ["Si", 0.8333, 0.1667, 0.2149], ["C", 0.1667, 0.6667, 0.2284], ["C", 0.3333, 0.0, 0.2284], ["C", 0.1667, 0.1667, 0.2284], ["C", 0.3333, 0.5, 0.2284], ["C", 0.5, 0.8333, 0.2284], ["C", 0.5, 0.3333, 0.2284], ["C", 0.6667, 0.6667, 0.2284], ["C", 0.8333, 0.0, 0.2284], ["C", 0.6667, 0.1667, 0.2284], ["C", 0.8333, 0.5, 0.2284], ["C", 0.0, 0.8333, 0.2284], ["C", 0.0, 0.3333, 0.2284], ["H", 0.1667, 0.6667, 0.2512], ["H", 0.3333, 0.0, 0.2512], ["H", 0.1667, 0.1667, 0.2512], ["H", 0.3333, 0.5, 0.2512], ["H", 0.5, 0.8333, 0.2512], ["H", 0.5, 0.3333, 0.2512], ["H", 0.6667, 0.6667, 0.2512], ["H", 0.8333, 0.0, 0.2512], ["H", 0.6667, 0.1667, 0.2512], ["H", 0.8333, 0.5, 0.2512], ["H", 0.0, 0.8333, 0.2512], ["H", 0.0, 0.3333, 0.2512], ["O", 0.8228, 0.1685, 0.6198], ["O", 0.5099, 0.002, 0.6203], ["O", 0.5049, 0.8277, 0.9114], ["Hf", 0.8006, 0.6028, 0.7634], ["O", 0.4417, 0.2506, 0.8095], ["Hf", 0.9905, 0.1795, 0.9381], ["O", 0.8414, 0.6691, 0.9627], ["O", 0.5534, 0.7814, 0.8031], ["Hf", 0.33, 0.3687, 0.933], ["O", 0.309, 0.0447, 0.8476], ["O", 0.6752, 0.6455, 0.9094], ["O", 0.4847, 0.3285, 0.9138], ["Hf", 0.6568, 0.9977, 0.8906], ["O", 0.0155, 0.913, 0.8303], ["Hf", 0.6549, 0.5148, 0.6502], ["O", 0.0433, 0.6514, 0.6739], ["Hf", 0.4896, 0.8663, 0.7729], ["O", 0.3013, 0.6224, 0.8516], ["Hf", 0.5292, 0.1899, 0.9363], ["O", 0.2111, 0.3528, 0.6716], ["Hf", 0.0746, 0.1485, 0.6533], ["O", 0.3541, 0.4695, 0.7848], ["O", 0.1618, 0.2307, 0.8262], ["O", 0.3032, 0.6468, 0.6712], ["O", 0.9932, 0.818, 0.9194], ["O", 0.3364, 0.6744, 0.9657], ["O", 0.5112, 0.7725, 0.7349], ["Hf", 0.3522, 0.3237, 0.698], ["O", 0.6155, 0.4219, 0.7688], ["O", 0.6807, 0.827, 0.9647], ["O", 0.7502, 0.1744, 0.8584], ["O", 0.1729, 0.3341, 0.6203], ["O", 0.3507, 0.8963, 0.7407], ["O", 0.4923, 0.5013, 0.6194], ["Hf", 0.336, 0.5134, 0.6446], ["Hf", 0.5177, 0.754, 0.8436], ["Hf", 0.2015, 0.5217, 0.8891], ["O", 0.8752, 0.1227, 0.8048], ["O", 0.4708, 0.4809, 0.9641], ["O", 0.8406, 0.0069, 0.9134], ["Hf", 0.4521, 0.1139, 0.6504], ["O", 0.8498, 0.1743, 0.9658], ["Nd", 0.9341, 0.0945, 0.8482], ["O", 0.2145, 0.6207, 0.7248], ["O", 0.5165, 0.5472, 0.8442], ["O", 0.7673, 0.4706, 0.6797], ["Hf", 0.3829, 0.8025, 0.7035], ["Hf", 0.6049, 0.6919, 0.7058], ["O", 0.1678, 0.3122, 0.9664], ["Hf", 0.1333, 0.0557, 0.7324], ["O", 0.1894, 0.2823, 0.7298], ["Hf", 0.8823, 0.153, 0.765], ["O", 0.4767, 0.0134, 0.8005], ["O", 0.4986, 0.9306, 0.8581], ["Hf", 0.981, 0.6204, 0.9338], ["Hf", 0.7952, 0.8039, 0.9338], ["O", 0.4784, 0.298, 0.668], ["O", 0.1797, 0.6716, 0.9142], ["Hf", 0.1677, 0.991, 0.9364], ["Nd", 0.8708, 0.3539, 0.657], ["O", 0.9453, 0.0309, 0.7464], ["Hf", 0.2554, 0.474, 0.7476], ["Nd", 0.1384, 0.4636, 0.8156], ["O", 0.5799, 0.8493, 0.6831], ["Nd", 0.4843, 0.1672, 0.7612], ["O", 0.375, 0.492, 0.8977], ["Hf", 0.1951, 0.7233, 0.6456], ["O", 0.6641, 0.8455, 0.6202], ["O", 0.4412, 0.5041, 0.7242], ["O", 0.0745, 0.841, 0.7242], ["O", 0.342, 0.997, 0.9201], ["O", 0.7907, 0.5901, 0.8621], ["O", 0.9247, 0.5648, 0.7358], ["O", 0.0269, 0.526, 0.6213], ["O", 0.0505, 0.3678, 0.7669], ["O", 0.0364, 0.3842, 0.8635], ["Hf", 0.5089, 0.1087, 0.8399], ["O", 0.338, 0.1538, 0.6202], ["O", 0.3224, 0.6633, 0.618], ["O", 0.9981, 0.5097, 0.9655], ["O", 0.8028, 0.6415, 0.6208], ["O", 0.7336, 0.6339, 0.8036], ["O", 0.0079, 0.0136, 0.6204], ["O", 0.4937, 0.0017, 0.9647], ["O", 0.7108, 0.876, 0.8623], ["O", 0.1539, 0.0947, 0.6861], ["O", 0.3631, 0.1763, 0.7229], ["O", 0.1686, 0.8276, 0.9641], ["O", 0.8873, 0.1116, 0.6681], ["O", 0.7599, 0.6965, 0.7319], ["Hf", 0.9088, 0.6944, 0.8278], ["Hf", 0.3621, 0.8228, 0.9373], ["O", 0.9487, 0.5244, 0.8306], ["O", 0.7672, 0.7114, 0.6773], ["O", 0.9972, 0.7054, 0.7848], ["O", 0.6559, 0.1565, 0.9124], ["O", 0.3322, 0.1604, 0.9642], ["Hf", 0.8343, 0.3972, 0.8649], ["Hf", 0.9073, 0.6705, 0.6993], ["Hf", 0.5843, 0.4891, 0.8806], ["O", 0.6673, 0.0688, 0.7578], ["O", 0.2159, 0.0535, 0.7725], ["O", 0.1665, 0.1595, 0.9193], ["O", 0.1741, 0.8471, 0.6179], ["O", 0.6413, 0.1419, 0.6664], ["O", 0.882, 0.4763, 0.9044], ["Hf", 0.1403, 0.7234, 0.7523], ["O", 0.3371, 0.9133, 0.6713], ["O", 0.11, 0.3657, 0.9185], ["O", 0.61, 0.3188, 0.86], ["O", 0.4972, 0.5437, 0.6726], ["Hf", 0.513, 0.4606, 0.8043], ["Hf", 0.2114, 0.0845, 0.8156], ["Hf", 0.6877, 0.993, 0.6495], ["O", 0.6638, 0.3417, 0.6229], ["O", 0.2683, 0.6842, 0.7797], ["O", 0.659, 0.3251, 0.9656], ["O", 0.9993, 0.0009, 0.9636]]}, "structure_after_r2scan": {"lattice_angstrom": [[9.228, 5.328, 0.0], [-9.228, 5.328, 0.0], [0.0, 0.0, 46.86]], "sites_fractional": [["Si", 0.005, 0.5064, 0.5858], ["Si", 0.1676, 0.8391, 0.5836], ["Si", 0.0003, 0.0031, 0.5861], ["Si", 0.1665, 0.3327, 0.5847], ["Si", 0.3322, 0.6692, 0.5826], ["Si", 0.3341, 0.1662, 0.5854], ["Si", 0.4995, 0.5017, 0.5838], ["Si", 0.6669, 0.8365, 0.5856], ["Si", 0.5011, 0.0013, 0.5848], ["Si", 0.6675, 0.337, 0.5867], ["Si", 0.8297, 0.6654, 0.5864], ["Si", 0.8315, 0.169, 0.5847], ["C", 0.1668, 0.6706, 0.5707], ["C", 0.3358, 0.0025, 0.571], ["C", 0.1678, 0.1675, 0.5719], ["C", 0.3322, 0.5007, 0.5712], ["C", 0.5006, 0.8351, 0.5713], ["C", 0.501, 0.3351, 0.5722], ["C", 0.6663, 0.6691, 0.5719], ["C", 0.8338, 0.0026, 0.5719], ["C", 0.6657, 0.1701, 0.5718], ["C", 0.835, 0.5013, 0.5727], ["C", 0.9969, 0.8341, 0.5726], ["C", 0.0008, 0.3362, 0.5724], ["Si", 0.1661, 0.6671, 0.5308], ["Si", 0.3341, 0.0006, 0.531], ["Si", 0.1668, 0.1665, 0.5314], ["Si", 0.333, 0.4997, 0.5308], ["Si", 0.5003, 0.8339, 0.531], ["Si", 0.5004, 0.3333, 0.5315], ["Si", 0.6669, 0.6674, 0.5314], ["Si", 0.8335, 0.0002, 0.5315], ["Si", 0.6662, 0.1676, 0.5314], ["Si", 0.8336, 0.4999, 0.5318], ["Si", 0.9987, 0.8332, 0.5317], ["Si", 1.0, 0.3338, 0.5315], ["C", 0.1667, 0.5, 0.5178], ["C", 0.3333, 0.8333, 0.5178], ["C", 0.1667, 1.0, 0.5178], ["C", 0.3333, 0.3333, 0.5178], ["C", 0.5, 0.6667, 0.5178], ["C", 0.5, 0.1667, 0.5178], ["C", 0.6667, 0.5, 0.5178], ["C", 0.8333, 0.8333, 0.5178], ["C", 0.6667, 1.0, 0.5178], ["C", 0.8333, 0.3333, 0.5178], ["C", 0.0, 0.6667, 0.5178], ["C", 0.0, 0.1667, 0.5178], ["Si", 0.1667, 0.5, 0.4774], ["Si", 0.3333, 0.8333, 0.4774], ["Si", 0.1667, 1.0, 0.4774], ["Si", 0.3333, 0.3333, 0.4774], ["Si", 0.5, 0.6667, 0.4774], ["Si", 0.5, 0.1667, 0.4774], ["Si", 0.6667, 0.5, 0.4774], ["Si", 0.8333, 0.8333, 0.4774], ["Si", 0.6667, 1.0, 0.4774], ["Si", 0.8333, 0.3333, 0.4774], ["Si", 0.0, 0.6667, 0.4774], ["Si", 0.0, 0.1667, 0.4774], ["C", 0.1667, 0.6667, 0.4639], ["C", 0.3333, 0.0, 0.4639], ["C", 0.1667, 0.1667, 0.4639], ["C", 0.3333, 0.5, 0.4639], ["C", 0.5, 0.8333, 0.4639], ["C", 0.5, 0.3333, 0.4639], ["C", 0.6667, 0.6667, 0.4639], ["C", 0.8333, 0.0, 0.4639], ["C", 0.6667, 0.1667, 0.4639], ["C", 0.8333, 0.5, 0.4639], ["C", 0.0, 0.8333, 0.4639], ["C", 0.0, 0.3333, 0.4639], ["Si", 0.1667, 0.6667, 0.4236], ["Si", 0.3333, 0.0, 0.4236], ["Si", 0.1667, 0.1667, 0.4236], ["Si", 0.3333, 0.5, 0.4236], ["Si", 0.5, 0.8333, 0.4236], ["Si", 0.5, 0.3333, 0.4236], ["Si", 0.6667, 0.6667, 0.4236], ["Si", 0.8333, 0.0, 0.4236], ["Si", 0.6667, 0.1667, 0.4236], ["Si", 0.8333, 0.5, 0.4236], ["Si", 0.0, 0.8333, 0.4236], ["Si", 0.0, 0.3333, 0.4236], ["C", 1.0, 0.5, 0.4103], ["C", 0.1667, 0.8333, 0.4103], ["C", 0.0, 0.0, 0.4103], ["C", 0.1667, 0.3333, 0.4103], ["C", 0.3333, 0.6667, 0.4103], ["C", 0.3333, 0.1667, 0.4103], ["C", 0.5, 0.5, 0.4103], ["C", 0.6667, 0.8333, 0.4103], ["C", 0.5, 1.0, 0.4103], ["C", 0.6667, 0.3333, 0.4103], ["C", 0.8333, 0.6667, 0.4103], ["C", 0.8333, 0.1667, 0.4103], ["Si", 1.0, 0.5, 0.3699], ["Si", 0.1667, 0.8333, 0.3699], ["Si", 0.0, 0.0, 0.3699], ["Si", 0.1667, 0.3333, 0.3699], ["Si", 0.3333, 0.6667, 0.3699], ["Si", 0.3333, 0.1667, 0.3699], ["Si", 0.5, 0.5, 0.3699], ["Si", 0.6667, 0.8333, 0.3699], ["Si", 0.5, 1.0, 0.3699], ["Si", 0.6667, 0.3333, 0.3699], ["Si", 0.8333, 0.6667, 0.3699], ["Si", 0.8333, 0.1667, 0.3699], ["C", 0.1667, 0.6667, 0.3564], ["C", 0.3333, 0.0, 0.3564], ["C", 0.1667, 0.1667, 0.3564], ["C", 0.3333, 0.5, 0.3564], ["C", 0.5, 0.8333, 0.3564], ["C", 0.5, 0.3333, 0.3564], ["C", 0.6667, 0.6667, 0.3564], ["C", 0.8333, 0.0, 0.3564], ["C", 0.6667, 0.1667, 0.3564], ["C", 0.8333, 0.5, 0.3564], ["C", 0.0, 0.8333, 0.3564], ["C", 0.0, 0.3333, 0.3564], ["H", 0.1667, 0.6667, 0.3336], ["H", 0.3333, 0.0, 0.3336], ["H", 0.1667, 0.1667, 0.3336], ["H", 0.3333, 0.5, 0.3336], ["H", 0.5, 0.8333, 0.3336], ["H", 0.5, 0.3333, 0.3336], ["H", 0.6667, 0.6667, 0.3336], ["H", 0.8333, 0.0, 0.3336], ["H", 0.6667, 0.1667, 0.3336], ["H", 0.8333, 0.5, 0.3336], ["H", 0.0, 0.8333, 0.3336], ["H", 0.0, 0.3333, 0.3336], ["Si", 0.9991, 0.4985, 0.9999], ["Si", 0.1662, 0.829, 0.9999], ["Si", 0.9983, 0.997, 1.0], ["Si", 0.1667, 0.331, 0.0001], ["Si", 0.3333, 0.6646, 0.0004], ["Si", 0.3337, 0.1652, 0.9999], ["Si", 0.497, 0.4963, 0.9995], ["Si", 0.6678, 0.8299, 0.9994], ["Si", 0.5005, 0.998, 1.0], ["Si", 0.6656, 0.3305, 0.0], ["Si", 0.8317, 0.6621, 0.9987], ["Si", 0.8337, 0.1651, 0.0003], ["C", 0.1663, 0.6647, 0.0135], ["C", 0.3325, 0.9977, 0.0128], ["C", 0.1661, 0.1635, 0.013], ["C", 0.3321, 0.4979, 0.0133], ["C", 0.5016, 0.8321, 0.0129], ["C", 0.4989, 0.331, 0.0133], ["C", 0.6659, 0.6625, 0.0126], ["C", 0.8332, 0.9975, 0.0133], ["C", 0.6664, 0.1642, 0.0133], ["C", 0.8321, 0.4978, 0.013], ["C", 0.999, 0.8301, 0.0124], ["C", 0.0008, 0.3328, 0.0131], ["Si", 0.1665, 0.6663, 0.0537], ["Si", 0.3331, 0.9996, 0.0535], ["Si", 0.1665, 0.166, 0.0536], ["Si", 0.3329, 0.4996, 0.0536], ["Si", 0.5007, 0.8334, 0.0534], ["Si", 0.4997, 0.3329, 0.0536], ["Si", 0.6665, 0.6656, 0.0532], ["Si", 0.8332, 0.9994, 0.0536], ["Si", 0.6665, 0.166, 0.0536], ["Si", 0.8328, 0.4998, 0.0534], ["Si", 0.9996, 0.8326, 0.0533], ["Si", 0.0004, 0.3336, 0.0535], ["C", 0.1667, 0.5, 0.067], ["C", 0.3333, 0.8333, 0.067], ["C", 0.1667, 1.0, 0.067], ["C", 0.3333, 0.3333, 0.067], ["C", 0.5, 0.6667, 0.067], ["C", 0.5, 0.1667, 0.067], ["C", 0.6667, 0.5, 0.067], ["C", 0.8333, 0.8333, 0.067], ["C", 0.6667, 1.0, 0.067], ["C", 0.8333, 0.3333, 0.067], ["C", 0.0, 0.6667, 0.067], ["C", 0.0, 0.1667, 0.067], ["Si", 0.1667, 0.5, 0.1075], ["Si", 0.3333, 0.8333, 0.1075], ["Si", 0.1667, 1.0, 0.1075], ["Si", 0.3333, 0.3333, 0.1075], ["Si", 0.5, 0.6667, 0.1075], ["Si", 0.5, 0.1667, 0.1075], ["Si", 0.6667, 0.5, 0.1075], ["Si", 0.8333, 0.8333, 0.1075], ["Si", 0.6667, 1.0, 0.1075], ["Si", 0.8333, 0.3333, 0.1075], ["Si", 0.0, 0.6667, 0.1075], ["Si", 0.0, 0.1667, 0.1075], ["C", 0.1667, 0.6667, 0.1209], ["C", 0.3333, 0.0, 0.1209], ["C", 0.1667, 0.1667, 0.1209], ["C", 0.3333, 0.5, 0.1209], ["C", 0.5, 0.8333, 0.1209], ["C", 0.5, 0.3333, 0.1209], ["C", 0.6667, 0.6667, 0.1209], ["C", 0.8333, 0.0, 0.1209], ["C", 0.6667, 0.1667, 0.1209], ["C", 0.8333, 0.5, 0.1209], ["C", 0.0, 0.8333, 0.1209], ["C", 0.0, 0.3333, 0.1209], ["Si", 0.1667, 0.6667, 0.1612], ["Si", 0.3333, 0.0, 0.1612], ["Si", 0.1667, 0.1667, 0.1612], ["Si", 0.3333, 0.5, 0.1612], ["Si", 0.5, 0.8333, 0.1612], ["Si", 0.5, 0.3333, 0.1612], ["Si", 0.6667, 0.6667, 0.1612], ["Si", 0.8333, 0.0, 0.1612], ["Si", 0.6667, 0.1667, 0.1612], ["Si", 0.8333, 0.5, 0.1612], ["Si", 0.0, 0.8333, 0.1612], ["Si", 0.0, 0.3333, 0.1612], ["C", 1.0, 0.5, 0.1745], ["C", 0.1667, 0.8333, 0.1745], ["C", 0.0, 0.0, 0.1745], ["C", 0.1667, 0.3333, 0.1745], ["C", 0.3333, 0.6667, 0.1745], ["C", 0.3333, 0.1667, 0.1745], ["C", 0.5, 0.5, 0.1745], ["C", 0.6667, 0.8333, 0.1745], ["C", 0.5, 1.0, 0.1745], ["C", 0.6667, 0.3333, 0.1745], ["C", 0.8333, 0.6667, 0.1745], ["C", 0.8333, 0.1667, 0.1745], ["Si", 1.0, 0.5, 0.2149], ["Si", 0.1667, 0.8333, 0.2149], ["Si", 0.0, 0.0, 0.2149], ["Si", 0.1667, 0.3333, 0.2149], ["Si", 0.3333, 0.6667, 0.2149], ["Si", 0.3333, 0.1667, 0.2149], ["Si", 0.5, 0.5, 0.2149], ["Si", 0.6667, 0.8333, 0.2149], ["Si", 0.5, 1.0, 0.2149], ["Si", 0.6667, 0.3333, 0.2149], ["Si", 0.8333, 0.6667, 0.2149], ["Si", 0.8333, 0.1667, 0.2149], ["C", 0.1667, 0.6667, 0.2284], ["C", 0.3333, 0.0, 0.2284], ["C", 0.1667, 0.1667, 0.2284], ["C", 0.3333, 0.5, 0.2284], ["C", 0.5, 0.8333, 0.2284], ["C", 0.5, 0.3333, 0.2284], ["C", 0.6667, 0.6667, 0.2284], ["C", 0.8333, 0.0, 0.2284], ["C", 0.6667, 0.1667, 0.2284], ["C", 0.8333, 0.5, 0.2284], ["C", 0.0, 0.8333, 0.2284], ["C", 0.0, 0.3333, 0.2284], ["H", 0.1667, 0.6667, 0.2512], ["H", 0.3333, 0.0, 0.2512], ["H", 0.1667, 0.1667, 0.2512], ["H", 0.3333, 0.5, 0.2512], ["H", 0.5, 0.8333, 0.2512], ["H", 0.5, 0.3333, 0.2512], ["H", 0.6667, 0.6667, 0.2512], ["H", 0.8333, 0.0, 0.2512], ["H", 0.6667, 0.1667, 0.2512], ["H", 0.8333, 0.5, 0.2512], ["H", 0.0, 0.8333, 0.2512], ["H", 0.0, 0.3333, 0.2512], ["O", 0.8221, 0.1715, 0.6196], ["O", 0.51, 0.0035, 0.6203], ["O", 0.5019, 0.8223, 0.9118], ["Hf", 0.7967, 0.6009, 0.763], ["O", 0.4357, 0.2502, 0.8089], ["Hf", 0.9841, 0.1749, 0.9377], ["O", 0.839, 0.6652, 0.9628], ["O", 0.5476, 0.7795, 0.8037], ["Hf", 0.3421, 0.3601, 0.9351], ["O", 0.3063, 0.0428, 0.8479], ["O", 0.6692, 0.6405, 0.9088], ["O", 0.4912, 0.3252, 0.9135], ["Hf", 0.6543, 0.9884, 0.8908], ["O", 0.0079, 0.9158, 0.8296], ["Hf", 0.657, 0.5186, 0.6498], ["O", 0.0448, 0.6541, 0.6742], ["Hf", 0.4857, 0.8655, 0.773], ["O", 0.29, 0.6061, 0.8516], ["Hf", 0.5314, 0.1818, 0.9363], ["O", 0.215, 0.3569, 0.6719], ["Hf", 0.0764, 0.1541, 0.6536], ["O", 0.3487, 0.4704, 0.7853], ["O", 0.1594, 0.2312, 0.8277], ["O", 0.308, 0.6517, 0.6714], ["O", 0.9903, 0.8133, 0.9193], ["O", 0.3353, 0.6732, 0.9658], ["O", 0.5117, 0.7771, 0.7353], ["Hf", 0.3526, 0.3261, 0.6986], ["O", 0.6122, 0.4184, 0.7684], ["O", 0.6798, 0.8238, 0.9648], ["O", 0.74, 0.1627, 0.8578], ["O", 0.1745, 0.336, 0.6204], ["O", 0.3528, 0.9035, 0.7413], ["O", 0.4929, 0.5017, 0.6193], ["Hf", 0.3392, 0.5161, 0.6447], ["Hf", 0.507, 0.7449, 0.8438], ["Hf", 0.1845, 0.5042, 0.8892], ["O", 0.8983, 0.1822, 0.805], ["O", 0.4799, 0.4837, 0.9649], ["O", 0.8357, 0.9962, 0.9131], ["Hf", 0.4502, 0.115, 0.6503], ["O", 0.8449, 0.1668, 0.9659], ["Nd", 0.924, 0.0959, 0.8463], ["O", 0.2151, 0.6296, 0.7242], ["O", 0.512, 0.5403, 0.8447], ["O", 0.7677, 0.4736, 0.6796], ["Hf", 0.3845, 0.8095, 0.7035], ["Hf", 0.6067, 0.6978, 0.7053], ["O", 0.1683, 0.3184, 0.9648], ["Hf", 0.1337, 0.062, 0.7338], ["O", 0.19, 0.2899, 0.7304], ["Hf", 0.8841, 0.1735, 0.7644], ["O", 0.4736, 0.012, 0.8011], ["O", 0.4879, 0.9194, 0.8588], ["Hf", 0.9765, 0.6144, 0.9333], ["Hf", 0.7909, 0.7969, 0.934], ["O", 0.4767, 0.2979, 0.6686], ["O", 0.1745, 0.6622, 0.9142], ["Hf", 0.1635, 0.988, 0.936], ["Nd", 0.8639, 0.3539, 0.6553], ["O", 0.9508, 0.0461, 0.7502], ["Hf", 0.2586, 0.4848, 0.7474], ["Nd", 0.1268, 0.4489, 0.8148], ["O", 0.5839, 0.8571, 0.6835], ["Nd", 0.4793, 0.1645, 0.7628], ["O", 0.3497, 0.4767, 0.9011], ["Hf", 0.195, 0.7224, 0.6455], ["O", 0.6646, 0.8482, 0.6204], ["O", 0.4406, 0.5114, 0.7236], ["O", 0.0726, 0.8468, 0.7247], ["O", 0.3395, 0.994, 0.9203], ["O", 0.7888, 0.5879, 0.8609], ["O", 0.9248, 0.5687, 0.7356], ["O", 0.0244, 0.5234, 0.6213], ["O", 0.0509, 0.3859, 0.7645], ["O", 0.0233, 0.3681, 0.8607], ["Hf", 0.5052, 0.0992, 0.8406], ["O", 0.3383, 0.1557, 0.6201], ["O", 0.3212, 0.6622, 0.618], ["O", 0.9956, 0.5077, 0.9652], ["O", 0.8047, 0.6446, 0.6209], ["O", 0.7293, 0.6309, 0.8034], ["O", 0.0074, 0.0176, 0.6209], ["O", 0.4918, 0.9978, 0.9645], ["O", 0.706, 0.8732, 0.8606], ["O", 0.1512, 0.0994, 0.6873], ["O", 0.3604, 0.1815, 0.7248], ["O", 0.1679, 0.8272, 0.9639], ["O", 0.8905, 0.1247, 0.668], ["O", 0.7569, 0.6979, 0.7322], ["Hf", 0.9073, 0.6953, 0.8268], ["Hf", 0.3561, 0.8164, 0.9371], ["O", 0.9479, 0.5239, 0.8297], ["O", 0.7701, 0.7169, 0.6773], ["O", 0.9937, 0.7069, 0.7846], ["O", 0.6571, 0.1506, 0.912], ["O", 0.3332, 0.1637, 0.9637], ["Hf", 0.8333, 0.3913, 0.8635], ["Hf", 0.9079, 0.673, 0.6991], ["Hf", 0.5899, 0.4848, 0.8797], ["O", 0.6663, 0.0796, 0.7589], ["O", 0.2149, 0.0502, 0.7735], ["O", 0.1651, 0.161, 0.9199], ["O", 0.1761, 0.8476, 0.6182], ["O", 0.6404, 0.1454, 0.6661], ["O", 0.874, 0.4765, 0.9026], ["Hf", 0.1393, 0.7289, 0.7523], ["O", 0.3361, 0.9163, 0.6714], ["O", 0.0497, 0.3431, 0.9146], ["O", 0.6094, 0.3143, 0.8588], ["O", 0.5014, 0.5484, 0.6724], ["Hf", 0.5087, 0.4589, 0.8038], ["Hf", 0.208, 0.0852, 0.8166], ["Hf", 0.6898, 0.9987, 0.6491], ["O", 0.6664, 0.3439, 0.6228], ["O", 0.2687, 0.6883, 0.7793], ["O", 0.6568, 0.3202, 0.9654], ["O", 0.9996, 0.9958, 0.9638]]}, "definitions": "The barrier for holes is the channel's valence edge less the insulator's, and that for electrons is the insulator's conduction edge less the channel's. By our own rule, the glass's valence edge passes over one filled level for every 20 anions, which in oxides usually puts it 0.2 to 0.7 eV under the highest, and with nitrogen can put it further. Its conduction edge passes over up to as many empty levels that are spread over fewer than ten atoms.", "run_times": ["r²SCAN and HSE06 on the channel's crystal in our DFT code (8 atoms): 8 s on 16 vCPUs (Intel Xeon).", "melt, quench and vibrations of the glass with PET-MAD, 6 runs (106 atoms): 1,720 to 1,969 s each on 4 vCPUs (AMD EPYC).", "r²SCAN relaxation of the glass in our DFT code, 6 runs (106 atoms): 198 to 349 s each on 16 vCPUs (AMD EPYC, Intel Xeon).", "levels of the glass in our DFT code, once with HSE06 and twice with dielectric-dependent PBE0, 6 runs (106 atoms): 651 to 879 s each on 16 vCPUs (AMD EPYC, Intel Xeon).", "melt and quench of the insulator on the channel with PET-MAD, 10 runs (286 atoms): 740 to 1,681 s each on 16 vCPUs (AMD EPYC, Intel Xeon).", "r²SCAN relaxation of the stack in our DFT code, 10 runs (382 atoms): 349 to 724 s each on 16 vCPUs (AMD EPYC, Intel Xeon)."]}